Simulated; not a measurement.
{"formula": "Rb4AgI5", "space_group": "I4", "property": "relaxed structure and formation energy", "method": {"name": "r²SCAN+rVV10", "program": "our DFT code"}, "notes": ["A learned potential took the relaxation's first steps, and DFT finished it. No distortion of lower symmetry was looked for, except any that an order of spins or orbitals brings, so the crystal may be unstable against one.", "The values with spin–orbit coupling rest on a further run, with no atom moved. All the others leave it out. In our tests on six compounds, our DFT code and VASP differed by 0.01 eV per atom on average in the coupling's effect on the formation energy.", "The hull is built from a list of measured and predicted phases of these elements, in the same method. Most of those were relaxed by a learned potential and then loosely by DFT, which in a few left the potential's cell as it was.", "In our tests the cohesive energies of 22 transition metals missed by 0.4 eV per atom on average, and a compound carries its elements' errors in proportion.", "A label such as I1 counts that element's sites, in the structure's order.", "The formation energy is relative to bcc Rb, fcc Ag and solid I₂.", "Our list of phases has no other structure of this formula, so none was compared.", "r²SCAN+rVV10 puts Cu's and Ag's filled d levels too high, so such a compound's gap is typically 1 to 2 eV too narrow, and can close."], "structure": {"cell": {"a": 11.063, "c": 7.21}, "sites": [["Rb", "8c", 0.0878, 0.3028, 0], ["Ag", "2a", 0, 0, 0.4258], ["I", "2a", 0, 0, 0.0262], ["I", "8c", 0.0906, 0.2642, 0.5008]], "relaxed_in": "r²SCAN+rVV10", "before_relaxation": {"source": "a calculated one from the Alexandria database", "space_group": "I4", "cell": {"a": 11.313, "c": 7.456}, "sites": [["Rb", "8c", 0.0914, 0.2999, 0], ["Ag", "2a", 0, 0, 0.4258], ["I", "2a", 0, 0, 0.0403], ["I", "8c", 0.0873, 0.2647, 0.5018]]}}, "values": {"formation_energy_eV_per_atom": -1.375, "energy_above_hull_meV_per_atom": 59, "cohesive_energy_eV_per_atom": 2.75, "band_gap_eV": 3.27, "gap_is_direct": true, "least_direct_gap_eV": 3.27, "density_g_per_cm3": 4.08, "volume_Å3_per_atom": 44.12, "magnetic_order": "none", "formation_energy_with_spin_orbit_eV_per_atom": -1.361, "band_gap_with_spin_orbit_eV": 3.18, "least_direct_gap_with_spin_orbit_eV": 3.2, "dimensions_of_bonding": 3, "is_polar": true, "nearest_neighbours_Å": {"Ag–I": 2.88, "Rb–I": 3.49}, "neighbours": {"Rb": "6 I at 3.49 to 3.77 Å [RbI₆ octahedron, angles 75 to 99°]", "Ag": "5 I (1 at 2.88 and 4 at 3.14 Å) [AgI₅ square pyramid]", "I1": "1 Ag at 2.88 Å and 4 Rb at 3.49 Å", "I2": "1 Ag at 3.14 Å and 5 Rb at 3.58 to 3.77 Å"}, "lowest_mixture_of_other_formulas": [{"formula": "Rb2AgI3", "space_group": "Pnma", "share_of_atoms": 0.6, "formation_energy_eV_per_atom": -1.249, "structure_is_from": "the Materials Project"}, {"formula": "RbI", "space_group": "Fm-3m", "share_of_atoms": 0.4, "formation_energy_eV_per_atom": -1.71, "structure_is_from": "the Materials Project"}], "energy_above_that_mixture_meV_per_atom": 59}, "notes_on_the_results": {"notes": ["No moments survive from a start with parallel spins.", "The band gap is direct, at Γ. The valence bands are as high at a point near k = (0.33, 0.17, 0), to within 0.01 eV. Here k is in the reciprocal axes of the conventional cell."], "on_the_method": {"known_error": "On compounds with a large volume per atom in our tests, it missed measured formation enthalpies by 0.06 eV per atom and volumes by 1.7% on average. Its competing phases and elements may have used any of our builds. Put on one zero, their energies agreed within 0.13 meV per atom in nine of ten, but about one magnetic run in fifty ended in another state."}}, "run_times": {"relaxation_and_ground_state": ["The learned potential PET-MAD, first guess at the structure, which DFT may not use (10 atoms): 12 s on 4 vCPUs (AMD EPYC).", "Our DFT code, r²SCAN+rVV10 single point, 2 runs (10 atoms): 18 s (3×3×3 k-mesh) and 25 s (24 k-points, spin-polarised) on 4 vCPUs (Intel Xeon).", "Our DFT code, r²SCAN+rVV10 relaxation (10 atoms, 24 k-points, 6 steps): 30 s on 4 vCPUs (Intel Xeon).", "Our DFT code, r²SCAN+rVV10 relaxation (10 atoms, 96 k-points, 2 steps): 10 s on 16 vCPUs (Intel Xeon).", "Our DFT code, r²SCAN+rVV10 single point with band energies (10 atoms, 24 k-points, bands at 37 k-points): 11 s on 16 vCPUs (Intel Xeon).", "Our DFT code, r²SCAN+rVV10 single point with band energies (10 atoms, 24 k-points, bands at 26 k-points): 24 s on 4 vCPUs (Intel Xeon).", "Our DFT code, r²SCAN+rVV10+SOC single point with band energies (10 atoms, 3×3×3 k-mesh, bands at 9 k-points): 17 s on 16 vCPUs (Intel Xeon).", "Together these used 17 vCPU-minutes."]}}